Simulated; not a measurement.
{"formula": "InGaTe3", "space_group": "P2_1/c", "property": "orbital make-up of the electronic states", "method": {"name": "r²SCAN+rVV10, with Löwdin's projections of the states", "program": "our DFT code", "known_error": "In our tests on 61 crystals, our DFT code and VASP agreed within 0.05 eV on a centre and 1 point on a share nine times in ten, but another choice of orbitals often changes a share by 10 to 60% of itself, and typically moves a centre by 0.1 eV, or by 0.3 for an early metal's d and 0.7 for a metal's p."}, "notes": ["Our DFT code projects the states on free atoms' orbitals, made orthogonal by Löwdin's method, and our own script averages over energy, so counts and shares are approximate.", "A shell's centre is the mean energy of the middle 80% of its filled states, over all its element's atoms, and its marks are the means around their 10% and 90% points. Its count includes its share of the bonds, so a formally empty shell has one too.", "Energies are from the valence-band top, and states are counted down to −17 eV. A shell may have gaps between its marks, so its centre is a mean and needn't be a level. Weight in a distant band can pull a mark far out, and the centre too.", "The shares of the highest filled and the lowest empty state are means over any states that are degenerate with them. Those within 0.3 eV can differ, since a flatter band nearby can outweigh that state.", "The rest of the states lies in shells that aren't named, such as most elements' outer s, or in no orbital, as between the atoms.", "These states are calculated without spin–orbit coupling, which would split In 5p and Te 5p.", "The remaining notes are on the crystal's structure and ground state.", "Without spin–orbit coupling, a narrow gap in r²SCAN+rVV10 of a compound of Sb, Te, Hg or Tl can be too wide as well as too narrow.", "With spin–orbit coupling a gap in r²SCAN+rVV10 is usually too narrow, so it needn't be nearer the real one than the gap without."], "caution": "The crystal's structure or ground state is in some doubt; see the notes after the results.", "values": {"filled_shells": {"In 5s": {"electrons_per_atom": 1.1, "centre_eV": -5.71, "lower_mark_eV": -10.3, "upper_mark_eV": -3.6}, "In 5p": {"electrons_per_atom": 1.7, "centre_eV": null, "lower_mark_eV": null, "upper_mark_eV": -1.3}, "Ga 4s": {"electrons_per_atom": 1.2, "centre_eV": -6.82, "lower_mark_eV": -11.8, "upper_mark_eV": -3.9}, "Ga 4p": {"electrons_per_atom": 1.9, "centre_eV": null, "lower_mark_eV": null, "upper_mark_eV": -1.3}, "Te 5s": {"electrons_per_atom": 1.7, "centre_eV": -10.72, "lower_mark_eV": -11.9, "upper_mark_eV": -6.2}, "Te 5p": {"electrons_per_atom": 4.3, "centre_eV": -2.25, "lower_mark_eV": -5.3, "upper_mark_eV": -0.5}}, "shares_within_0.3_eV_of_the_valence_band_top_percent": {"Te 5p": 93, "Ga 4p": 2, "In 5p": 2, "Te 5s": 1, "the rest": 2}, "shares_within_0.3_eV_of_the_conduction_band_bottom_percent": {"Te 5p": 46, "In 5s": 29, "Ga 4s": 8, "Ga 4p": 7, "In 5p": 3, "Te 5s": 3, "the rest": 5}, "shares_of_the_highest_filled_state_percent": {"Te 5p": 93, "In 5p": 2, "Te 5s": 1, "Ga 4p": 1, "the rest": 2}, "shares_of_the_lowest_empty_state_percent": {"Te 5p": 50, "In 5s": 29, "Ga 4p": 7, "Ga 4s": 6, "Te 5s": 2, "In 5p": 1, "the rest": 4}}, "structure": {"cell": {"a": 7.442, "b": 8.092, "c": 13.359, "beta": 123.35}, "sites": [["In", "4e", 0.076, 0.246, 0.499], ["Ga", "4e", 0.2839, 0.536, 0.8562], ["Te", "4e", 0.0988, 0.0455, 0.6795], ["Te", "4e", 0.2782, 0.551, 0.6602], ["Te", "4e", 0.4425, 0.2477, 0.4792]], "relaxed_in": "r²SCAN+rVV10", "starting_structure": "a calculated one from the Alexandria database"}, "ground_state": {"method": "r²SCAN+rVV10", "program": "our DFT code", "energy_above_hull_meV_per_atom": 37, "magnetic_order": "none"}, "notes_on_the_results": {"notes": ["Part of In 5p lies far down, among the s bands, which pull its lower mark down to −11.1 eV, and can pull its centre too, which comes out at −4.41 eV, so neither is given as a value.", "Part of Ga 4p lies far down, among the s bands, which pull its lower mark down to −11.1 eV, and can pull its centre too, which comes out at −4.64 eV, so neither is given as a value.", "The remaining notes are on the crystal's structure and ground state.", "The ground state's band edges weren't searched for again with spin–orbit coupling, so its gap with that may be too wide."]}, "run_times": {"this_property": ["Our DFT code, r²SCAN+rVV10 single point with density of states (20 atoms, 48 k-points, 280-point k-mesh for the density of states): 79 s on 16 vCPUs (AMD EPYC)."]}}